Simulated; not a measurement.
{"step": "CHCHNH2* → CHCHNH* + H*", "face": "NiSi(010)", "about": "Part of a network of reactions for the thermal atomic layer deposition of NiSi on itself. The slab was cut from the crystal at rev-vdW-DF2's lattice (a = 5.156, b = 3.364, c = 5.600 Å), and is 6.7 Å thick, with its lowest 40% of atoms held and Ni and Si outermost. In rev-vdW-DF2 its surface energy is 16% above that of the lowest face that was tried, (111), at chemical potentials midway between those of the film's equilibria with its two neighbouring solids. In rev-vdW-DF2's tests of this slab with Cl, CO and an adatom, a finer k-mesh than the energies' moved an energy of adsorption by up to 0.01 eV (0.9%), a wider cell (where the site was the same) by 0.05 eV (3.9%), and more held layers by 0.03 eV (2.3%), where the percentages are of those energies' mean size. Large adsorbates in the wide cell also shift the top atoms sideways, by up to 0.5 Å, which those tests don't cover. ", "method": "Plane-wave PAW DFT in our DFT code. rev-vdW-DF2 made the structures and vibrations, from starts that learned potentials proposed, and r²SCAN+rVV10, optB88-vdW and RPBE are single points on those structures. optB88-vdW is close kin to rev-vdW-DF2, so their agreement shows little, and RPBE has no dispersion, so it binds large fragments too weakly. A star marks what is adsorbed. Each fragment is alone in its cell on a clean face, where a film that grows is crowded and rough. Energies are electronic, with no zero-point energy unless they say so. The slab is Ni40Si40, with its lowest 32 atoms held, in a cell of 1.16 nm² by 22.5 Å, with a dipole correction. Its k-mesh is 2×2 shifted for structures and 3×3 shifted for energies, which are extrapolated from a Gaussian smearing of 0.2 eV. Each energy had a search for lower electronic states. rev-vdW-DF2's also tested for a magnet, and the other methods have spin only where it found one. Wavenumbers are with the slab held still, so by the reduced mass the stretch of a bond to one of its atoms is too low, by up to about half where that atom is much the lighter. Reactants and products are each at their lowest found, and apart, from runs that aren't among those timed here. Atoms count as bonded within 1.22 times the sum of their covalent radii plus 0.1 Å, and hollows of different stacking aren't told apart.", "search": "The learned potential PET-MAD began 18 scans and 40 guesses with the bonds half made, and refined the lowest, which it also tried at 24 other places. Another learned potential climbed from 32 copies of the lowest tops. DFT tried 3 of the lowest paths, and a lower one may exist. Moves between sites and conformers are taken to be faster than the step. One calculator jumped between all these structures, which is the likely cause of any warning on its trajectory's energy.", "known_errors": ["Against 15 barriers of small molecules on Ru, Rh, Ir and NiAl, derived from measurements (three are those of functionals that match molecular beams, one of them RPBE), the mean absolute error was 0.41 eV (46% of the mean size) in rev-vdW-DF2, 0.50 (55%) in r²SCAN+rVV10, 0.35 (39%) in optB88-vdW and 0.16 (18%) in RPBE. On average rev-vdW-DF2 put the 7 from the gas 0.56 eV (77%) too low, the 5 splittings on the surface 0.29 eV (31%) too low and the 3 recombinations 0.28 eV (22%) too high. In rev-vdW-DF2, 29 differences between them of over 0.2 eV (0.87 on average) were 58% off, and 86% had the right sign. So rev-vdW-DF2 missed our pass mark (0.2 eV and 25%, with differences under 50% off and 85% right in sign). RPBE met it. Trends between faces are barely tested. No measured case had a halogen, a precursor or a large ligand, or was on Mo or a silicide.", "A random 162 steps were searched again on PET-MAD alone, about three times as hard and from another seed. In rev-vdW-DF2 its top was over 0.1 eV lower (about 14% of a typical barrier) in 24, and that much higher in 11. Only 10 of the lower ones were converged saddles that lead to the products, and those were at most 0.5 eV lower.", "As a test of the program alone, VASP made r²SCAN+rVV10 single points on the same structures for 1099 steps of smaller fragments without spin. Its barriers differed from our DFT code's by a mean 0.004 eV (0.6% of their mean size), and by at most 0.03."], "outcome": "The top is a saddle that was converged on DFT's forces, with a negative curvature along its mode. DFT relaxations from its two sides gave the structures before and after it. Those could stop at 0.05 eV/Å, so either may be a shelf and no true minimum.", "top_above_the_reactants_eV": {"rev-vdW-DF2": 0.6, "r²SCAN+rVV10": 0.7, "optB88-vdW": 0.56, "RPBE": 0.56, "range": "0.14 eV, 23% of their mean size (0.14 eV without RPBE)"}, "reaction_energy_eV": {"rev-vdW-DF2": -0.48, "r²SCAN+rVV10": -0.58, "optB88-vdW": -0.55, "RPBE": -0.56, "range": "0.10 eV, 18% of their mean size (0.10 eV without RPBE)", "signs": "agree"}, "rates": {"about": "By transition-state theory, at kT/h over the highest in free energy of the top and the two sides, with no tunnelling, diffusion or count of equivalent paths. Where two fragments meet, a constant is per site, and is to be multiplied by both coverages. The adsorbate's atoms vibrate harmonically on a rigid slab, with imaginary modes and those under 50 cm⁻¹ raised to that, which understates the entropy of what is loosely bound.", "°C": [200, 300, 400], "forward": {"rev-vdW-DF2_zero_point_change_to_the_top_eV": -0.21, "rev-vdW-DF2_prefactor_over_the_top_at_300_°C_per_s": "2.8e+13", "log10_rate_constant_per_s": {"rev-vdW-DF2": [9.1, 10.0, 10.6], "r²SCAN+rVV10": [8.1, 9.1, 9.9], "optB88-vdW": [9.5, 10.3, 10.9], "RPBE": [9.6, 10.4, 10.9], "range": [1.5, 1.3, 1.0], "range_without_RPBE": [1.4, 1.2, 1.0]}}, "backward": {"rev-vdW-DF2_zero_point_change_to_the_top_eV": -0.1, "rev-vdW-DF2_prefactor_over_the_top_at_300_°C_per_s": "6.5e+12", "log10_rate_constant_per_s": {"rev-vdW-DF2": [2.3, 4.2, 5.5], "r²SCAN+rVV10": [0.2, 2.4, 4.0], "optB88-vdW": [2.0, 3.9, 5.3], "RPBE": [2.0, 3.9, 5.3], "range": [2.1, 1.8, 1.5], "range_without_RPBE": [2.1, 1.8, 1.5]}}}, "in_rev-vdW-DF2": {"apart": {"CHCHNH2*": "C to 1 Ni and 1 Si; C to 1 Si; N to 1 Si", "CHCHNH*": "C to 1 Ni and 1 Si; N to 1 Si", "H*": "H to 1 Si"}, "along_the_path": {"before": {"eV_against_the_top_on_the_structures_mesh": -0.52, "parting_N5–H6_Å": 1.05, "bonded": "C to 1 Si; N to 1 Si"}, "top": {"eV_against_the_top_on_the_structures_mesh": 0.0, "parting_N5–H6_Å": 1.54, "bonded": "C to 1 Si; N to 1 Si; H to 1 Ni"}, "after": {"eV_against_the_top_on_the_structures_mesh": -0.44, "parting_N5–H6_Å": 2.61, "bonded": "C to 1 Si; N to 1 Si; H to 1 Ni and 1 Si"}}, "at_the_top": {"bonds_to_the_slab_Å": {"C1–Si(s)": [1.86], "N5–Si(s)": [1.86], "H6–Ni(s)": [1.67]}, "own_bonds_Å": {"C1–H2": 1.09, "C1–C3": 1.35, "C3–H4": 1.09, "C3–N5": 1.4, "N5–H7": 1.02}, "bader_charge_e": -1.22, "bader_charges_e": {"C1": -0.73, "H2": 0.04, "C3": 0.34, "H4": 0.04, "N5": -1.34, "H6": 0.05, "H7": 0.38}, "work_function_eV": {"clean": 5.01, "with_it": 4.44}, "d_band_centre_of_the_bonded_atoms_when_clean_eV": -1.77, "largest_move_of_a_slab_atom_Å": 0.14, "wavenumbers_cm-1": "786i 107 181 317 370 434 507 536 680 719 756 890 932 1020 1165 1278 1324 1539 3042 3062 3385", "structure_Å": "C1 0.00 0.00 1.84; H2 0.10 0.83 2.55; C3 -0.42 -1.18 2.35; H4 -0.62 -1.31 3.42; N5 -0.57 -2.34 1.57; H6 0.72 -2.92 0.96; H7 -0.86 -3.15 2.13; Si(s) 0.61 0.31 0.10; Si(s) -1.48 -2.22 -0.04; Ni(s) 2.04 -3.17 -0.04"}}, "run_times": ["a search for a fragment's poses with the learned potential PET-MAD (87 atoms): 667 s on 16 vCPUs (Intel Xeon).", "a search for a step's saddles with the learned potential PET-MAD (87 atoms): 393 s on 16 vCPUs (AMD EPYC).", "rev-vdW-DF2 search for a saddle and its ends in our DFT code, with the learned potential PET-MAD choosing the steps (87 atoms): 733 s on 16 vCPUs (AMD EPYC).", "rev-vdW-DF2 relaxation of a slab in our DFT code (80 atoms): 40 s on 16 vCPUs (Intel Xeon).", "rev-vdW-DF2 single point on a slab in our DFT code, with a search for lower electronic states, 3 runs (80 to 87 atoms): 25 to 288 s each on 16 vCPUs (AMD EPYC, Intel Xeon).", "r²SCAN+rVV10 single point on a slab in our DFT code, with a search for lower electronic states, 2 runs (80 to 87 atoms): 152 to 243 s each on 16 vCPUs (AMD EPYC, Intel Xeon).", "optB88-vdW single point on a slab in our DFT code, with a search for lower electronic states, 2 runs (80 to 87 atoms): 48 to 49 s each on 16 vCPUs (AMD EPYC, Intel Xeon).", "RPBE single point on a slab in our DFT code, with a search for lower electronic states, 2 runs (80 to 87 atoms): 28 to 32 s each on 16 vCPUs (AMD EPYC).", "searches for saddles and their ends with a learned potential, and not DFT (87 atoms): 18 s on one shared H100.", "rev-vdW-DF2 force constants of an adsorbate by finite differences in our DFT code, 2 runs (87 atoms): 273 to 349 s each on 16 vCPUs (AMD EPYC)."]}